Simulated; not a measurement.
{"material": "rutile TiO₂ with 1 Al for Ti and 1 interstitial H in 8 formula units, in the lowest arrangement found, stress-free", "wanted": "its permittivity, soft modes and gap, as a capacitor's dielectric", "series": ["rutile TiO₂ with n times 1 Al for Ti and 1 interstitial H, in the lowest arrangement found, stress-free: the share changes", "rutile TiO₂ with 1 M for Ti and 1 interstitial H in 8 formula units, in the lowest arrangement found, stress-free: M changes", "rutile TiO₂ with 1 Al for Ti in 8 formula units, made neutral, in the lowest arrangement found, stress-free: what makes it neutral changes"], "method": "Plane-wave PAW DFT in VASP 6.6.1 (a patched build, r10), at 0 K and without spin, in a neutral periodic cell, Ti₇AlHO₁₆. It has a cutoff of 600 eV, mostly the GW potentials, a correction for Pulay stress, and 16 k-points, moved a quarter of a step off Γ. The learned potential PET-MAD relaxed all 5 distinct arrangements of the added and missing atoms. It then searched for distortions from 184 shaken starts, and PBEsol relaxed its lowest 5 minima and went on from the lowest. The arrangements had two searches, of which the second and longer favoured symmetric ones, and replaced the first only if PBEsol put it 3 meV per formula unit lower. Each functional relaxed the atoms and the lattice itself, and went on downhill wherever a vibration at Γ was unstable, alone or with a strain, whose stiffness was taken from the learned potential. So only distortions with this cell's period were tried. Force constants are by central differences: along all 72 directions in PBEsol, and along the soft and polar ones (14 in r²SCAN+rVV10 and 17 in the LDA) in the others, with PBEsol's between the rest. Optical permittivities and Born charges are by perturbation theory, which VASP doesn't have for meta-GGAs. So each permittivity that is labelled r²SCAN+rVV10 has that functional's structure and forces, but PBEsol's optical part and Born charges on that structure. For fields of 1 MV/cm, the atoms are relaxed at fixed strain under the field's forces on their zero-field Born charges, with the symmetry that the field leaves. Gaps are on a finer mesh through Γ. A hybrid's is for the r²SCAN+rVV10 structure, as PBEsol's gap there plus the hybrid's change from it on a coarse mesh. The dielectric-dependent hybrid is PBE0 with its share of exact exchange set to 1 over PBEsol's mean optical permittivity there.", "definitions": "Permittivities are relative and at fixed strain, for one domain with classical ions at 0 K, and have no part from moving walls, hopping defects or carriers. a, b and c are the conventional axes of the ideal rutile structure, as this cell deforms them. Where it shears them, values along a, b and c are along the three perpendicular directions that lie nearest to them. A mean is a third of the trace. A numerical range is for every force constant being 0.1 eV/Å² stiffer or softer, and a permittivity is given as over a value where a direction that carries a dipole is too flat to resolve. The permittivity between two fields is the change in electric displacement over the change in field, each applied to the relaxed cell. An axis's soft mode is the lowest transverse vibration that gives at least a tenth of the ions' permittivity along it, or else the one that gives most. Where several give about a tenth, a slight change in the forces can change which that is. A negative frequency is an imaginary one. A polar distortion is one that allows a polarisation which the ions on their ideal sites wouldn't, and may be only a dopant's off-centring. Shifts are from the nearest ideal sites, less the anions' mean shift. Their polarisation has no part from the electrons, and includes that of the atoms that move around a dopant or vacancy, which isn't ferroelectricity. Space groups hold within 0.012 Å, and coordinations are Hoppe's effective ones. A cell's framework is the bonds of the cations on Ti's sites, up to 1.3 times each one's mean length. The cell counts as its phase while it keeps most of the ideal framework's bonds, gains few others, and keeps roughly its shape, so it may be tilted, distorted, or rebuilt around a dopant.", "known_errors": ["Against measurements, where the first method is judged by marks that were set beforehand. In these checks alone, a cell with any polar distortion counts as having a 1/ε of 0, since none of the measured crystals is ferroelectric.", "1/ε of rutile, anatase, SnO₂ and GeO₂ at room temperature, in r²SCAN+rVV10, PBEsol and the LDA: 7 values are off by a mean 27%, 31% and 21%, or with signs −23%, −31% and −19% (mark 20%). That misses.", "1/ε of rutile, titanates and BaZrO₃ under 50 K, in r²SCAN+rVV10, PBEsol and the LDA: 6 values are off by a mean 32%, 49% and 31%, or with signs −27%, −49% and −2.7% (mark 20%). That misses.", "1/ε between undoped oxides or their axes, in r²SCAN+rVV10, PBEsol and the LDA: 20 changes are off by 23%, 24% and 26% of their mean size (mark 50%); the sign is right in 20, 20 and 20 of 20 (mark 80%). That passes. Scored again afterwards, with each polar cell's own permittivity: 20 changes are off by 24%, 26% and 26% of their mean size; the sign is right in 20, 19 and 20 of 20.", "1/ε with doping or alloying, in rutile, perovskites and MgO, where Al in rutile has only a sign, in r²SCAN+rVV10, PBEsol and the LDA: 7 changes are off by 132%, 122% and 136% of their mean size (mark 50%); the sign is right in 8, 5 and 7 of 10 (mark 80%). That misses. Scored again afterwards, with each polar cell's own permittivity: 7 changes are off by 62%, 72% and 63% of their mean size; the sign is right in 8, 6 and 7 of 10.", "SrTiO₃'s permittivity between ±1 MV/cm at room temperature, from a fit that is probably extrapolated, and which of two directions in rutile a field lowers more, in r²SCAN+rVV10, PBEsol and the LDA: 1 value is off by 39%, 54% and 17%, or with signs 39%, 54% and 17% (mark 30%); the sign is right in 1, 1 and 1 of 1 (mark 100%). That misses.", "Undoped oxides' soft modes at room temperature, in r²SCAN+rVV10, PBEsol and the LDA: 11 values are off by a mean 17%, 27% and 15%, or with signs −14%, −27% and −9% (mark 15%). That misses.", "Undoped oxides' lattice constants at room temperature, in r²SCAN+rVV10, PBEsol and the LDA: 12 values are off by a mean 0.2%, 0.3% and 1.2%, or with signs −0.2%, −0.3% and −1.2% (mark 0.5%). That passes.", "Undoped oxides' optical permittivity, which for the first method is PBEsol's on its structure, in r²SCAN+rVV10, PBEsol and the LDA: 7 values are off by a mean 15%, 16% and 15%, or with signs 15%, 16% and 15% (mark 10%). That misses.", "Undoped oxides' gaps, mostly optical ones, in HSE06, the dielectric-dependent hybrid, r²SCAN+rVV10, PBEsol and the LDA: 18 values are off by a mean 8%, 6%, 29%, 42% and 40%, or with signs −2.6%, 3.0%, −29%, −42% and −40% (mark 10%); 11 changes are off by 38%, 20%, 38%, 48% and 43% of their mean size (mark 50%); the sign is right in 10, 11, 10, 9 and 10 of 11 (mark 80%). That passes.", "Undoped rutile TiO₂ is much too soft here. Its permittivity in r²SCAN+rVV10 is about 270 along a and 440 along c, against a measured 90 and 167 at room temperature, and 115 and 251 at 4 K (Samara and Peercy). So it probably turns polar too readily with strain or dopants. In PBEsol even the stress-free crystal distorts, by its vibration at (½, ½, ¼), which the real one doesn't.", "A ferroelectric cell's permittivity is that of one frozen domain. So a dopant or strain that makes it more polar can lower it here, and yet raise it at room temperature, by bringing the Curie point nearer. No such permittivity has a check against measurements.", "A finer k-mesh moved a soft mode's force constant by up to 0.1 eV/Å² in rutile, anatase and SrTiO₃, which is about 3% of a permittivity of 100, and 30% of one of 1,000. Equivalent axes can differ by as much. Four cases were repeated whole on finer meshes, which moved their gaps by under 1%.", "In the first 63 repeats in Quantum ESPRESSO, with other potentials, PBEsol's 1/ε differed by a median 3%. Soft crystals differed more: KTaO₃'s permittivity was about 330 here and 2,500 there, and BaO's 109 and 75.", "A doped cell is one arrangement, and not an average over them. So the arrangement, and the cell's shape, can decide the sign of a change, and of a trend with the share.", "The learned potential slightly favours polar forms. Of the first 135 cells that were searched again from another seed, two ended lower, by 1 and 4 meV per formula unit. "], "static_permittivity_along_a_b_c": {"r²SCAN+rVV10": [88.8, 77.0, 125], "PBEsol": [96.8, 85.1, 179], "LDA": [133, 101, 123]}, "mean_static_permittivity": {"r²SCAN+rVV10": 97.0, "PBEsol": 120, "LDA": 119}, "principal_static_permittivities": {"r²SCAN+rVV10": [71.1, 88.8, 131], "PBEsol": [80.1, 95.1, 185], "LDA": [73.1, 122, 162]}, "optical_permittivity_along_a_b_c": {"PBEsol on the r²SCAN+rVV10 structure": [6.5, 6.41, 7.49], "PBEsol": [6.45, 6.37, 7.46], "LDA": [6.62, 6.52, 7.57]}, "along c (the most polarisable axis in PBEsol)": {"static_permittivity's_numerical_range": {"r²SCAN+rVV10": [120, 131], "PBEsol": [167, 192], "LDA": [118, 129]}, "permittivity_between_fields_of_±1_MV_per_cm": {"r²SCAN+rVV10": 118, "PBEsol": 153, "LDA": 117}, "polarisation_gained_in_each_field_uC_per_cm2": {"r²SCAN+rVV10": [10.21, 10.56], "PBEsol": [13.55, 13.43], "LDA": [10.22, 10.24]}, "energy_stored_in_each_field_J_per_cm3": {"r²SCAN+rVV10": [4.89, 5.13], "PBEsol": [6.24, 6.23], "LDA": [4.94, 4.97]}}, "soft_mode_along_a_b_c_per_cm": {"r²SCAN+rVV10": [102, 128, 109], "PBEsol": [97, 74, 94], "LDA": [47, 47, 110]}, "its_share_of_the_ions'_permittivity": {"r²SCAN+rVV10": [0.22, 0.16, 0.25], "PBEsol": [0.32, 0.11, 0.65], "LDA": [0.36, 0.32, 0.21]}, "the_cell's_lowest_and_highest_optical_vibration_per_cm": {"PBEsol": [68, 3246]}, "gap_eV": {"r²SCAN+rVV10": 2.51, "PBEsol": 2.15, "LDA": 2.15, "HSE06": 3.72, "dielectric-dependent hybrid": 3.49}, "dielectric-dependent_hybrid's_share_of_exact_exchange": 0.147, "space_group": {"r²SCAN+rVV10": "P1, whose arrangement is itself polar", "PBEsol": "P1, whose arrangement is itself polar", "LDA": "P1, whose arrangement is itself polar"}, "a_b_c_A": {"r²SCAN+rVV10": [4.637, 4.521, 2.942], "PBEsol": [4.648, 4.526, 2.935], "LDA": [4.615, 4.464, 2.913]}, "angles_deg": {"r²SCAN+rVV10": [89.9, 90.0, 89.2], "PBEsol": [89.8, 89.9, 89.2], "LDA": [89.9, 90.0, 89.3]}, "volume_per_formula_unit_A3": {"r²SCAN+rVV10": 30.84, "PBEsol": 30.87, "LDA": 30.01}, "mean_polar_shift_of_Ti_along_a_b_c_A": {"r²SCAN+rVV10": [-0.003, -0.041, -0.048], "PBEsol": [-0.004, -0.046, -0.053], "LDA": [0.008, -0.029, -0.046]}, "polarisation_of_the_ions'_shifts_by_formal_charges_uC_per_cm2": {"r²SCAN+rVV10": 10.6, "PBEsol": 11.9, "LDA": 8.9}, "what_explains_them_in_r²SCAN+rVV10": {"by_element": {"Al": {"mean_bond_A": 1.916, "shortest_bond_A": 1.888, "coordination": 6.0, "largest_shift_A": 0.02, "mean_PBEsol_born_charge_along_a_b_c_e": [3.53, 3.59, 3.88]}, "Ti": {"mean_bond_A": 1.945, "shortest_bond_A": 1.828, "coordination": 5.7, "largest_shift_A": 0.23, "mean_PBEsol_born_charge_along_a_b_c_e": [5.89, 5.72, 6.93]}, "O": {"largest_shift_A": 0.22, "mean_PBEsol_born_charge_along_a_b_c_e": [-2.84, -2.77, -3.3]}, "H": {"mean_bond_A": 0.979, "shortest_bond_A": 0.979, "coordination": 1.0, "largest_shift_A": 0.22, "mean_PBEsol_born_charge_along_a_b_c_e": [0.59, 0.76, 0.46]}}, "framework's_bonds": {"ideal": 48, "lost": 0, "new": 0}, "valence_edge": {"over_the_mean_potential_at_the_oxygen_cores_eV": 122.65, "elements'_shares": {"O": 0.97}}, "conduction_edge": {"over_the_mean_potential_at_the_oxygen_cores_eV": 125.16, "elements'_shares": {"Ti": 0.94, "O": 0.06}}}, "changes": {"from": "rutile TiO₂, stress-free", "1000 over the mean static permittivity": {"r²SCAN+rVV10": 7.2, "PBEsol": 6.2, "LDA": 4.3, "methods_agree_on_the_sign": "yes"}, "the permittivity between fields of ±1 MV/cm along the most polarisable axis": {"r²SCAN+rVV10": -186.0, "PBEsol": -262.0, "LDA": -155.0, "methods_agree_on_the_sign": "yes"}, "the gap, in eV": {"r²SCAN+rVV10": 0.3, "PBEsol": 0.28, "LDA": 0.31, "HSE06": 0.32, "dielectric-dependent hybrid": 0.49, "methods_agree_on_the_sign": "yes"}}, "r²SCAN+rVV10_structure": {"cell_A": [[4.669, 4.552, 0.007], [4.606, -4.489, -0.004], [-4.639, -0.039, -5.886]], "fractional_positions": {"Al": "0.3725 0.8718 0.7452", "Ti": "0.1227 0.6451 0.2683; 0.8829 0.3918 0.7643; 0.2411 0.2570 0.5034; 0.6215 0.1320 0.2673; 0.0321 0.0149 0.9994; 0.7378 0.7533 0.4990; 0.4865 0.4840 0.9928", "O": "0.3861 0.1731 0.7492; 0.3640 0.5712 0.7480; 0.0580 0.7636 0.5050; 0.4473 0.7440 0.5040; 0.1148 0.3227 0.2476; 0.1348 0.9311 0.2454; 0.1959 0.4894 0.0002; 0.8649 0.0739 0.7490; 0.8890 0.6814 0.7500; 0.5535 0.2606 0.5005; 0.9438 0.2404 0.4982; 0.6363 0.4248 0.2473; 0.3107 0.0084 0.9915; 0.6945 0.9617 0.9871; 0.6145 0.8202 0.2477; 0.8025 0.5219 0.0002", "H": "0.7199 0.8119 0.9894"}}, "run_times": ["a search with the learned potential PET-MAD, 2 runs (25 atoms): 97 to 136 s each on 16 vCPUs (AMD EPYC).", "a search with the learned potential PET-MAD, 2 runs (25 atoms): 141 to 188 s each on 32 vCPUs (AMD EPYC).", "PBEsol relaxation in VASP, 8 runs (25 atoms): 120 to 385 s each on 16 vCPUs (AMD EPYC, Intel Xeon).", "PBEsol forces on displaced atoms in VASP, 18 runs (25 atoms): 682 to 1,403 s each on 16 vCPUs (AMD EPYC, Intel Xeon).", "r²SCAN+rVV10 relaxation in VASP, 2 runs (25 atoms): 1,034 to 1,135 s each on 16 vCPUs (AMD EPYC).", "PBEsol permittivity and Born charges by perturbation theory in VASP, 3 runs (25 atoms): 666 to 1,087 s each on 16 vCPUs (AMD EPYC).", "r²SCAN+rVV10 forces on displaced atoms in VASP, 13 runs (25 atoms): 608 to 1,342 s each on 16 vCPUs (AMD EPYC, Intel Xeon).", "r²SCAN+rVV10 relaxation under constant forces in VASP, 2 runs (25 atoms): 1,257 to 1,296 s each on 16 vCPUs (AMD EPYC).", "r²SCAN+rVV10 levels on a fine mesh in VASP (25 atoms): 473 s on 16 vCPUs (AMD EPYC).", "PBEsol relaxation under constant forces in VASP, 2 runs (25 atoms): 234 to 424 s each on 16 vCPUs (AMD EPYC, Intel Xeon).", "PBEsol levels on a fine mesh in VASP, 3 runs (25 atoms): 139 to 202 s each on 16 vCPUs (AMD EPYC, Intel Xeon).", "LDA relaxation in VASP, 2 runs (25 atoms): 156 to 602 s each on 16 vCPUs (AMD EPYC).", "LDA forces on displaced atoms in VASP, 10 runs (25 atoms): 113 to 732 s each on 16 vCPUs (AMD EPYC, Intel Xeon).", "LDA permittivity and Born charges by perturbation theory in VASP (25 atoms): 1,494 s on 16 vCPUs (AMD EPYC).", "LDA relaxation under constant forces in VASP, 2 runs (25 atoms): 289 to 321 s each on 16 vCPUs (AMD EPYC).", "LDA levels on a fine mesh in VASP (25 atoms): 125 s on 16 vCPUs (Intel Xeon).", "HSE06 single point in VASP, 2 runs (25 atoms): 491 to 694 s each on 32 vCPUs (AMD EPYC, Intel Xeon).", "dielectric-dependent hybrid single point in VASP (25 atoms): 340 s on 32 vCPUs (Intel Xeon)."]}